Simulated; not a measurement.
{"formula": "Cs2YPaS4", "space_group": "P2/m", "property": "relaxed structure and formation energy", "method": {"name": "r²SCAN+rVV10", "program": "dft", "known_error": "On compounds of Pa to Cm in our tests, with or without rVV10, it missed over 50 measured formation enthalpies by 0.07 to 0.08 eV per atom and 147 volumes by 2.2% on average. Its competing phases and elements may have used any of our builds. Put on one zero, their energies agreed within 0.13 meV per atom in nine of ten, but about one magnetic run in fifty ended in another state."}, "notes": ["A learned potential took the relaxation's first steps, and DFT finished it. No distortion of lower symmetry was looked for, except any that an order of spins or orbitals brings, so the crystal may be unstable against one.", "The values with spin–orbit coupling rest on a further run, with no atom moved and the spins started along c. All the others leave it out. With Pa to Cm we haven't tested the coupling's effect on the formation energy against measurement, and it can differ much between functionals and between programs.", "The hull is built from a list of measured and predicted phases of these elements, in the same method. Most of those were relaxed by a learned potential and then loosely by DFT, which in a few left the potential's cell as it was.", "In our tests the cohesive energies of 22 transition metals missed by 0.4 eV per atom on average, and a compound carries its elements' errors in proportion.", "In our tests the cohesive energies of Th to Cm missed by up to 1 eV per atom.", "The states at the Fermi level are averaged over about 0.1 eV.", "A label such as Cs1 counts that element's sites, in the structure's order.", "The formation energy is relative to bcc Cs, hcp Y (ferromagnetic in r²SCAN+rVV10, unlike the real metal; the moments lower that metal by about 40 meV per Y atom), tetragonal Pa and orthorhombic S₈.", "Our list of phases has no other structure of this formula, so none was compared.", "Few compounds of Pa have been made, so a missing competing phase is likelier than usual.", "A partly filled 5f shell has several states in r²SCAN, and a calculation can end in one that is up to 0.1 eV per atom above the lowest, with another gap and another ranking of the magnetic orders.", "The moments on protactinium are the spins alone, without the orbital moment, which opposes the spin and is usually as large or larger. The real moments on protactinium, and their order, may be quite different, or they may vanish.", "Protactinium has no stable isotope, so this crystal is radioactive.", "r²SCAN puts the filled 5f levels of protactinium too high and the empty ones too low, which can close a gap.", "r²SCAN+rVV10 can give a metal moments that are too large, or that the real one lacks, and can choose the wrong order."], "structure": {"cell": {"a": 7.083, "b": 4.056, "c": 8.394, "beta": 106.15}, "sites": [["Cs", "1a", 0, 0, 0], ["Cs", "1e", 0.5, 0.5, 0], ["Y", "1f", 0, 0.5, 0.5], ["Pa", "1g", 0.5, 0, 0.5], ["S", "2m", 0.2265, 0, 0.6845], ["S", "2n", 0.2683, 0.5, 0.3134]], "relaxed_in": "r²SCAN+rVV10", "before_relaxation": {"source": "a calculated one from the Alexandria database", "space_group": "P2/m", "cell": {"a": 7.105, "b": 4.081, "c": 8.454, "beta": 106.09}, "sites": [["Cs", "1a", 0, 0, 0], ["Cs", "1e", 0.5, 0.5, 0], ["Y", "1f", 0, 0.5, 0.5], ["Pa", "1g", 0.5, 0, 0.5], ["S", "2m", 0.2302, 0, 0.6828], ["S", "2n", 0.2724, 0.5, 0.3158]]}}, "values": {"formation_energy_eV_per_atom": -1.934, "energy_above_hull_meV_per_atom": 30, "cohesive_energy_eV_per_atom": 5.07, "band_gap_eV": 0.0, "states_at_fermi_level_per_eV_per_atom": 0.52, "unenhanced_sommerfeld_coefficient_mJ_per_K2_per_mol_of_atoms": 1.24, "density_g_per_cm3": 5.12, "volume_Å3_per_atom": 28.96, "magnetic_order": "antiferromagnetic", "kind_of_order_is_decided_in_this_method": true, "net_moment_μB_per_formula_unit": 0.0, "formation_energy_with_spin_orbit_eV_per_atom": -1.932, "band_gap_with_spin_orbit_eV": 0.0, "states_at_fermi_level_with_spin_orbit_per_eV_per_atom": 0.47, "dimensions_of_bonding": 3, "is_polar": false, "nearest_neighbours_Å": {"Y–S": 2.78, "Pa–S": 2.8, "Cs–S": 3.44}, "neighbours": {"Cs1": "6 S (4 at 3.44 and 2 at 3.46 Å)", "Cs2": "6 S at 3.47 Å", "Y": "6 S at 2.78 Å [YS₆ octahedron, angles 86 to 94°]", "Pa": "6 S at 2.80 Å [PaS₆ octahedron, angles 85 to 95°]", "S1": "2 Y at 2.78 Å, 1 Pa at 2.80 Å and 3 Cs (1 at 3.46 and 2 at 3.47 Å)", "S2": "1 Y at 2.78 Å, 2 Pa at 2.80 Å and 3 Cs (2 at 3.44 and 1 at 3.47 Å)"}, "lowest_mixture_of_other_formulas": [{"formula": "CsYS2", "space_group": "P6_3/mmc", "share_of_atoms": 0.5, "formation_energy_eV_per_atom": -2.181, "structure_is_by_analogy": true}, {"formula": "Cs2PaS3", "space_group": "C2/m", "share_of_atoms": 0.375, "formation_energy_eV_per_atom": -1.747, "structure_is_by_analogy": true}, {"formula": "PaS", "space_group": "Fm-3m", "share_of_atoms": 0.125, "formation_energy_eV_per_atom": -1.753, "structure_is_by_analogy": true}], "energy_above_that_mixture_meV_per_atom": 30}, "notes_on_the_results": {"notes": ["Through its 6 S, Y shares edges with 2 Y and 4 Pa. Through its 6 S, Pa shares edges with 4 Y and 2 Pa. That count leaves out Cs."]}, "run_times": {"relaxation_and_ground_state": ["The learned potential PET-MAD, first guess at the structure, which DFT may not use (8 atoms): 10 s on 4 vCPUs (AMD EPYC).", "r²SCAN+rVV10 single point, 2 runs (8 atoms): 15 s (140 k-points, light settings) and 32 s (48 k-points, spin-polarised) on 4 vCPUs (Intel Xeon).", "r²SCAN+rVV10 single point, 19 runs (spin-polarised): from 9 s (8 atoms, 144 k-points, light settings) to 62 s (16 atoms, 180 k-points) on 16 vCPUs, summing to 7.1 min.", "r²SCAN+rVV10 relaxation (8 atoms, 168 k-points, spin-polarised, 5 steps): 31 s on 16 vCPUs (Intel Xeon).", "r²SCAN+rVV10 single point with band energies (16 atoms, 180 k-points, bands at 168 k-points, spin-polarised): 93 s on 16 vCPUs (Intel Xeon).", "r²SCAN+rVV10 single point with density of states (16 atoms, 40 k-points, 320-point k-mesh for the density of states, spin-polarised): 46 s on 16 vCPUs (Intel Xeon).", "r²SCAN+rVV10+SOC single point with density of states (16 atoms, 40 k-points, 320-point k-mesh for the density of states): 2.8 min on 16 vCPUs (Intel Xeon).", "Together these used 3.4 vCPU-hours."]}}